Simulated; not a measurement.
{"formula": "Ag2InBS4", "space_group": "I-4", "property": "Raman spectrum", "method": {"name": "harmonic modes at Γ, from force constants, Born charges and Raman tensors by perturbation theory in r²SCAN, with Placzek's formula for a powder's areas at 532 nm and 300 K, off resonance", "program": "The DFT code, with our own scripts for the modes, their symmetries and their areas", "known_error": "In our tests on 40 insulators, half of 110 measured Raman lines were met within 1.4%, and nine in ten within 7%; the line of largest area was the one that is measured strongest in 8 of 10 crystals (whose spectra we took from memory), and no efficiency was set against a measured one."}, "notes": ["Strongest means of largest area. Widths aren't calculated, and a narrow line may stand taller.", "Only a few kinds of bond are examined in naming a mode's motion, so it may also stretch others.", "Stability away from Γ wasn't calculated.", "The remaining notes are on the crystal's structure and ground state.", "r²SCAN puts Cu's and Ag's filled d levels too high, so such a compound's gap is typically 0.6 to 1.1 eV too narrow, and can close."], "caution": "Some of these results are doubtful; see the notes after them.", "values": {"lines_allowed_by_symmetry": 15, "strongest_line_cm-1": 289, "strongest_line_percent_of_area": 44, "strongest_line_efficiency_1e-9_per_cm_per_sr": 3200, "total_efficiency_1e-9_per_cm_per_sr": 7100, "lines": [{"frequency_cm-1": 28, "symmetry": "E", "area_percent_of_strongest": null, "kinetic_energy_and_motion": "Ag 78%"}, {"frequency_cm-1": 58, "symmetry": "B", "area_percent_of_strongest": 11, "kinetic_energy_and_motion": "Ag 94%"}, {"frequency_cm-1": 71, "symmetry": "B", "area_percent_of_strongest": 9, "kinetic_energy_and_motion": "Ag 47%, In 44%"}, {"frequency_cm-1": 95, "symmetry": "E", "area_percent_of_strongest": 12, "kinetic_energy_and_motion": "Ag 52%, In 39%"}, {"frequency_cm-1": 170, "symmetry": "E", "area_percent_of_strongest": 34, "kinetic_energy_and_motion": "S 66%, Ag 16%; stretches Ag–S"}, {"frequency_cm-1": 193, "symmetry": "B", "area_percent_of_strongest": 5, "kinetic_energy_and_motion": "S 64%, In 22%; shifts BS₄ groups"}, {"frequency_cm-1": 242, "symmetry": "E", "area_percent_of_strongest": 6, "kinetic_energy_and_motion": "S 81%; turns BS₄ groups"}, {"frequency_cm-1": 258, "symmetry": "A", "area_percent_of_strongest": 2, "kinetic_energy_and_motion": "S 100%; bends BS₄ groups"}, {"frequency_cm-1": 289, "symmetry": "A", "area_percent_of_strongest": 100, "kinetic_energy_and_motion": "S 100%; turns BS₄ groups"}, {"frequency_cm-1": 303, "symmetry": "B", "area_percent_of_strongest": 2, "kinetic_energy_and_motion": "S 93%; bends BS₄ groups"}, {"frequency_cm-1": 349, "symmetry": "E", "area_percent_of_strongest": 13, "kinetic_energy_and_motion": "S 91%; bends BS₄ groups"}, {"frequency_cm-1": 350, "symmetry": "B", "area_percent_of_strongest": 5, "kinetic_energy_and_motion": "S 91%; bends BS₄ groups"}, {"frequency_cm-1": 400, "symmetry": "A", "area_percent_of_strongest": 22, "kinetic_energy_and_motion": "S 100%; stretches B–S symmetrically"}, {"frequency_cm-1": 573, "symmetry": "B", "area_percent_of_strongest": 3, "kinetic_energy_and_motion": "B 87%; stretches B–S antisymmetrically"}, {"frequency_cm-1": 595, "symmetry": "E", "area_percent_of_strongest": 3, "kinetic_energy_and_motion": "B 86%; stretches B–S antisymmetrically"}], "optical_modes_by_where_symmetry_allows_them": {"Raman": "3A", "Raman and infrared": "6B + 6E"}, "mean_electronic_permittivity": 6.83}, "structure": {"cell": {"a": 5.657, "c": 10.108}, "sites": [["Ag", "2a", 0, 0, 0], ["Ag", "2c", 0, 0.5, 0.25], ["In", "2b", 0, 0, 0.5], ["B", "2d", 0, 0.5, 0.75], ["S", "8g", 0.1993, 0.2954, 0.6437]], "relaxed_in": "r²SCAN", "starting_structure": "a calculated one, made by putting other elements into a structure from the Materials Project or the Crystallography Open Database and relaxing it with the learned potential PET-OMat"}, "ground_state": {"method": "r²SCAN", "program": "dft", "energy_above_hull_meV_per_atom": 23, "magnetic_order": "none"}, "notes_on_the_results": {"notes": ["Its lines under 50 cm⁻¹ aren't counted among the strongest, in the shares or in the efficiencies. They lie close to the laser's own line, and their areas go nearly as the inverse square of an unsure frequency. As calculated, and in percent of the strongest line above 50 cm⁻¹, the area is 6 at 28 cm⁻¹.", "In the vibration at 289 cm⁻¹, with the largest move of an atom taken as 0.1 Å, the first-order changes of length include +0.08 Å for In–S (2.48 Å long) and −0.06 to −0.05 Å for Ag–S (2.52 to 2.62 Å long).", "With a least direct gap of only 1.72 eV in r²SCAN, the Raman strengths are rough, and in our test a gap of 1.2 eV gave ZnO the wrong strongest line. They grow fast as a gap narrows, so any error in the gap shows in them, and a laser of 2.33 eV that is near the real gap, or above it, gives other strengths, by resonance.", "Polar modes are given at their transverse frequencies, with only the Raman area that is scattered within about 15 cm⁻¹ of those. Their longitudinal and oblique waves scatter at other frequencies, up to 621 cm⁻¹, and are left out of the lines, the total and the shares."]}, "run_times": {"this_property": ["r²SCAN DFPT Γ-point phonons, permittivity and Born charges with their ground state (8 atoms, 5×5×5 k-mesh, further k-points of its own for the field's response): 37 s on 16 vCPUs (AMD EPYC).", "r²SCAN DFPT Raman tensors and χ⁽²⁾ with their ground state (8 atoms, 4×4×4 k-mesh, 7×7×7 k-mesh for the density and further k-points of its own for the field's response): 2.9 min on 16 vCPUs (AMD EPYC).", "Together these used 57 vCPU-minutes."]}}